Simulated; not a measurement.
{"formula": "Tl2PuSe3", "space_group": "C2/m", "property": "effective masses", "method": {"name": "r²SCAN+rVV10 without spin–orbit coupling or phonons, as the bare bands' conductivity masses, averaged over each edge's carriers at 300 K", "program": "The DFT code and BoltzTraP2 26.3.1", "known_error": "Our tests don't cover masses that fail their checks, or that are from a gap under 0.1 eV."}, "notes": ["Carrier masses, by BoltzTraP2 on the DFT code's bands in r²SCAN+rVV10 without spin–orbit coupling, whose gap is 0.09 eV. They are averaged over the carriers in all of a band edge's valleys at 300 K, with one relaxation time. The figures in these notes are only a guide, and aren't given as values.", "Values are capped at 50 mₑ. A heavier mass is only rough, and the interpolation's noise can make it far too light.", "In reality an actinide's 5f bands are much changed by spin–orbit coupling and by correlation, which are left out, so the figures for any edge that is made of them are only a rough guide.", "The remaining notes are on the crystal's structure and ground state.", "A partly filled 5f shell has several states in r²SCAN, and a calculation can end in one that is up to 0.1 eV per atom above the lowest, with another gap and another ranking of the magnetic orders.", "r²SCAN puts the filled 5f levels of plutonium too high and the empty ones too low, so the real gap may be much wider than r²SCAN's.", "r²SCAN+rVV10 can choose the wrong magnetic order, or give one to a crystal that really has none."], "caution": "Some of these results are doubtful; see the notes after them.", "structure": {"cell": {"a": 7.564, "b": 12.654, "c": 7.826, "beta": 107.29}, "sites": [["Tl", "2a", 0, 0, 0], ["Tl", "2d", 0, 0.5, 0.5], ["Tl", "4g", 0, 0.3481, 0], ["Pu", "4h", 0, 0.1694, 0.5], ["Se", "4i", 0.1963, 0, 0.7015], ["Se", "8j", 0.2381, 0.1866, 0.2795]], "relaxed_in": "r²SCAN+rVV10", "starting_structure": "a calculated one from the Alexandria database"}, "values": {"electron_mass_mₑ": null, "hole_mass_mₑ": null}, "ground_state": {"method": "r²SCAN+rVV10", "program": "dft", "energy_above_hull_meV_per_atom": 15, "magnetic_order": "antiferromagnetic"}, "notes_on_the_results": {"notes": ["Electrons: 4.33 mₑ along b, 9.84 along a and 290 normal to the ab plane, with a harmonic mean of 8.92. Their density-of-states mass, with all bands and valleys, is 6.52 mₑ. At the edge's own wavevector, the next band of its spin lies 0.15 eV higher. Among the states within 0.1 eV of the edge, that vertical distance falls to about 0.03 eV.", "Holes: 0.54 mₑ at 4° from [10−1], 1.41 along b and 1.83 at 2° from [101], with a harmonic mean of 0.96. Their density-of-states mass, with all bands and valleys, is 1.57 mₑ. At the edge's own wavevector, the next band of its spin lies 0.32 eV lower. Among the states within 0.1 eV of the edge, that vertical distance falls to about 0.10 eV.", "The magnetic cell is twice as large as the crystal's primitive cell. That folds the bands, so the next band can be the same one, brought from another wavevector.", "With a gap under 0.1 eV the masses are unsure, since a slight error in the levels could close it, or change a light mass greatly.", "The remaining notes are on the crystal's structure and ground state.", "The ground state's moments on plutonium are the spins alone, without the orbital moments that spin–orbit coupling brings. The real moments on plutonium, and their order, may be quite different, or they may vanish.", "The ground state's band edges weren't searched for again with spin–orbit coupling, so its gap with that may be too wide."]}, "run_times": {"this_property": ["r²SCAN+rVV10 single point with band energies, 7 runs (24 atoms, 147 k-points, spin-polarised): from 8.4 min (bands at 34 k-points) to 22 min (bands at 320 k-points) on 16 vCPUs (Intel Xeon), summing to 1.7 h.", "BoltzTraP2, band interpolation and Boltzmann transport (24 atoms, 18 bands, 529 irreducible k-points): 22 s on 4 vCPUs (AMD EPYC).", "Together these used 27 vCPU-hours."]}}